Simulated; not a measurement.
{"formula": "ZnCrTiS4", "space_group": "Imma", "property": "refractive index and optical absorption", "method": {"name": "r²SCAN by independent particles, moved to HSE06's gap, without excitons, local fields, phonons or spin–orbit coupling", "program": "dft", "known_error": "We have no test on magnets, and in our tests on 54 other crystals with direct gaps over 1.2 eV, it missed the refractive index measured below the gap by 3% on average."}, "notes": ["HSE06 can open a false gap in a magnetic chalcogenide, pnictide or intermetallic compound of V, Cr, Fe, Co or Ni that is really a metal, or make a real gap far too wide: in one of our tests three times the measured one.", "The onsets share the error of HSE06's gap. In our tests on 44 magnetic insulators of 3d metals, HSE06 missed the measured gap, mostly an edge of absorption, by 0.7 eV on average, and was usually too wide.", "The remaining notes are on the crystal's structure and ground state.", "r²SCAN can choose the wrong magnetic order, or give one to a crystal that really has none."], "caution": "Some of these results are doubtful; see the notes after them.", "values": {"refractive_index_at_long_wavelengths": 2.89, "electronic_permittivity": 8.38, "refractive_index_at_589_nm": 3.23, "refractive_index_at_589_nm_by_polarisation": {"along a": 3.31, "along b": 2.97, "along c": 3.4}, "birefringence_at_long_wavelengths": 0.148, "birefringence_at_589_nm": 0.441, "abbe_number": null, "onset_of_direct_absorption_at_1_per_μm_eV": 1.72, "onset_above_band_gap_eV": 0.21, "onset_of_direct_absorption_at_10_per_μm_eV": 1.81, "direct_absorption_at_589_nm_per_μm": 20, "efficiency_of_an_ideal_solar_cell_0.5_μm_thick_by_direct_absorption_percent": 24.2}, "structure": {"cell": {"a": 7.081, "b": 7.216, "c": 10.08}, "sites": [["Zn", "4e", 0, 0.25, 0.6279], ["Cr", "4a", 0, 0, 0], ["Ti", "4c", 0.25, 0.25, 0.25], ["S", "8h", 0, 0.012, 0.2405], ["S", "8i", 0.2301, 0.25, 0.0049]], "relaxed_in": "r²SCAN", "starting_structure": "a calculated one from the Alexandria database"}, "ground_state": {"method": "r²SCAN", "program": "dft", "energy_above_hull_meV_per_atom": 35, "magnetic_order": "antiferromagnetic", "kind_of_order_is_decided_in_this_method": false}, "notes_on_the_results": {"notes": ["Every transition is moved up by 1.41 eV, which makes the least direct gap 1.72 eV, as in HSE06. The band gap in HSE06 is 1.51 eV, and without phonons nothing is absorbed between the two.", "The transition across r²SCAN's least direct gap is forbidden or nearly so: its Kane energy 2|p|²/m is under 0.01 eV. The first transition at that point whose mean Kane energy is 1 eV or more lies 2.42 eV higher. But absorption is strong just above that gap, so the transition across the least direct gap doesn't describe the edge.", "Up to 9 eV, the mean ε₂, smoothed, has peaks of 6.3 at 2.0 eV, 7.1 at 4.4 eV and 9.7 at 6.3 eV.", "Light of 589 nm lies above the direct gap, so the index there is the real part of a complex one, which we haven't tested and which can change fast with the wavelength. The mean index doesn't rise from 656 nm to 486, where it is 3.59 and 2.55, so it has no Abbe number.", "Sunlight (AM1.5G) offers 28.5 mA/cm² above the band gap of 1.51 eV, of which a film 500 nm thick on a mirror, with no reflection at its front, absorbs 21.7 by direct transitions. With only the radiative loss of a perfect absorber with that gap, a film's efficiency would be 24.2%. That is as uncertain as the absorption near the edge.", "The shift exceeds the gap that it corrects, so the strength of the absorption near the edge is uncertain. Where that absorption is strong, the index is uncertain too, even at long wavelengths. In a magnet one shift for all transitions is crude, and those within an ion's own shell, which colour many such crystals, are missing. Its magnetic order, with its orbitals, has less symmetry than the given structure, and so adds to any difference between polarisations. Domains, or warmth, would average that part out.", "The order of its spins splits polarisations that the given structure makes alike, so the spread of the onsets is unsure, and the birefringence may owe something to that order.", "The remaining notes are on the crystal's structure and ground state.", "The magnetic order is undecided, since the lowest states are too close to rank with confidence.", "In its magnetic order, a distortion strains the crystal by up to 0.3% and shifts atoms by up to 0.04 Å, which is averaged out in the structure that is given.", "Calculated moments can open a gap as narrow as this crystal's in one that is really a metal, as r²SCAN's do in TaSe₂, though a real gap may also be wider."]}, "run_times": {"this_property": ["HSE06 single point with band energies (28 atoms, 15 k-points, bands at 7 k-points, spin-polarised): 22 min on 16 vCPUs (AMD EPYC).", "r²SCAN single point with independent-particle optics, 2 runs (28 atoms, 192 k-points, spin-polarised): 3.5 min (1 k-point for the optics, 74 empty bands) and 2.2 h (141 empty bands) on 16 vCPUs (AMD EPYC).", "Together these used 43 vCPU-hours."]}}